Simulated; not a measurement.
{"formula": "Fr2Ca3I8", "space_group": "C2/m", "property": "relaxed structure and formation energy", "method": {"name": "r²SCAN+rVV10", "program": "our DFT code", "known_error": "On compounds with a large volume per atom in our tests, it missed measured formation enthalpies by 0.06 eV per atom and volumes by 1.7% on average."}, "notes": ["The values with spin–orbit coupling rest on a further run, with no atom moved. All the others leave it out. In our tests on six compounds, our DFT code and VASP differed by 0.01 eV per atom on average in the coupling's effect on the formation energy.", "The hull is built from a list of measured and predicted phases of these elements, in the same method. Most of those were relaxed by a learned potential and then loosely by DFT, which in a few left the potential's cell as it was.", "A label such as Ca1 counts that element's sites, in the structure's order.", "The formation energy is relative to bcc Fr (a calculated form, as the solid has never been made), fcc Ca and solid I₂.", "Our list of phases has no other structure of this formula, so none was compared.", "Nearly all the compounds of Fr from which the hull is built are copies of like elements' compounds, so a missing competing phase is likelier than usual.", "Francium has no stable isotope, so this crystal is radioactive.", "The gap of a halide in r²SCAN+rVV10 is typically 25 to 35% too narrow, by our tests.", "With spin–orbit coupling a gap in r²SCAN+rVV10 is usually too narrow, so it needn't be nearer the real one than the gap without."], "structure": {"cell": {"a": 18.776, "b": 9.105, "c": 7.964, "beta": 106.69}, "sites": [["Fr", "4i", 0.2575, 0, 0.8297], ["Ca", "2a", 0, 0, 0], ["Ca", "4h", 0, 0.2586, 0.5], ["I", "4i", 0.0967, 0, 0.3966], ["I", "4i", 0.3923, 0, 0.5515], ["I", "8j", 0.0948, 0.241, 0.8922]], "relaxed_in": "r²SCAN+rVV10", "before_relaxation": {"source": "a guess, made by putting other elements into another crystal's structure, with its cell estimated from like compounds, by learned potentials and a fit to DFT's volumes", "space_group": "C2/m", "cell": {"a": 18.715, "b": 9.371, "c": 8.118, "beta": 107.59}, "sites": [["Fr", "4i", 0.2629, 0, 0.8273], ["Ca", "2a", 0, 0, 0], ["Ca", "4h", 0, 0.2574, 0.5], ["I", "4i", 0.0968, 0, 0.3997], ["I", "4i", 0.3942, 0, 0.5531], ["I", "8j", 0.0986, 0.2326, 0.8919]]}}, "values": {"formation_energy_eV_per_atom": -1.785, "energy_above_hull_meV_per_atom": 51, "band_gap_eV": 4.28, "gap_is_direct": true, "least_direct_gap_eV": 4.28, "density_g_per_cm3": 4.03, "volume_Å3_per_atom": 50.16, "magnetic_order": "none", "formation_energy_with_spin_orbit_eV_per_atom": -1.768, "band_gap_with_spin_orbit_eV": 3.97, "least_direct_gap_with_spin_orbit_eV": 3.97, "dimensions_of_bonding": 3, "is_polar": false, "nearest_neighbours_Å": {"Ca–I": 3.09, "Fr–I": 3.81}, "neighbours": {"Fr": "6 I at 3.81 to 3.91 Å [FrI₆ trigonal prism]", "Ca1": "6 I (4 at 3.10 and 2 at 3.16 Å) [CaI₆ octahedron, angles 86 to 94°]", "Ca2": "6 I (2 at 3.09, 2 at 3.12 and 2 at 3.22 Å) [CaI₆ octahedron, angles 85 to 96°]", "I1": "3 Ca (1 at 3.16 and 2 at 3.22 Å) and 1 Fr at 3.88 Å", "I2": "2 Ca at 3.09 Å (91° apart) and 1 Fr at 3.81 Å", "I3": "2 Ca at 3.10 and 3.12 Å (96° apart) and 2 Fr at 3.83 and 3.91 Å"}, "lowest_mixture_of_other_formulas": [{"formula": "FrCaI3", "space_group": "Pnma", "share_of_atoms": 0.769, "formation_energy_eV_per_atom": -1.832, "structure_is_by_analogy": true}, {"formula": "CaI2", "space_group": "P-3m1", "share_of_atoms": 0.231, "formation_energy_eV_per_atom": -1.849, "structure_is_from": "the Materials Project"}], "energy_above_that_mixture_meV_per_atom": 51}, "notes_on_the_results": {"notes": ["DFT reaches this structure both by itself and after a learned potential has taken the relaxation's first steps. No distortion of lower symmetry was looked for, except any that an order of spins or orbitals brings, so the crystal may be unstable against one.", "Through its 6 I, each Ca shares edges with 4 Ca. That count leaves out Fr.", "The relaxed crystal is itself among the listed phases, one built by analogy with a form of Cs₂Ca₃I₈.", "No moments survive from a start with parallel spins.", "The band gap is direct, at Γ. The valence bands are as high at a point near k = (0.56, 0.14, 0.06), to within 0.01 eV. Here k is in the reciprocal axes of the conventional cell."]}, "run_times": {"relaxation_and_ground_state": ["The learned potential PET-MAD, first guess at the structure, which DFT may not use (13 atoms): 17 s on 4 vCPUs (AMD EPYC).", "Our DFT code, r²SCAN+rVV10 single point, 3 runs (13 atoms): from 91 s (12 k-points) to 2.5 min (16 k-points, spin-polarised) on 4 vCPUs (Intel Xeon), summing to 6.5 min.", "Our DFT code, r²SCAN+rVV10 relaxation, 3 runs (13 atoms): from 62 s (60 k-points, 2 steps) to 2.1 min (16 k-points, 9 steps) on 16 vCPUs (Intel Xeon), summing to 4.4 min.", "Our DFT code, r²SCAN+rVV10 single point with band energies, 2 runs (13 atoms, 16 k-points): 46 s (bands at 54 k-points) and 47 s (bands at 43 k-points) on 16 vCPUs (Intel Xeon).", "Our DFT code, r²SCAN+rVV10+SOC single point with band energies, 2 runs (13 atoms, 12 k-points): 2.7 min (bands at 12 k-points) and 20 min (with a search for the band edges over many further k-points) on 16 vCPUs (Intel Xeon).", "Together these used 8.1 vCPU-hours."]}}